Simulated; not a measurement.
{"fragment": "N(CH3)3", "formula": "C3H9N", "face": "Co(0001)", "about": "Part of a network of reactions for the thermal atomic layer deposition of Co on itself. The slab was cut from the crystal at rev-vdW-DF2's lattice (a = 2.478, c = 4.003 Å), and is 6.0 Å thick, with its lowest 50% of atoms held. It's a magnet in rev-vdW-DF2, with up to 1.7 μB on an atom, and the learned potentials that proposed its structures take no spin. In rev-vdW-DF2's tests of this slab with Cl, CO and an adatom, a finer k-mesh than the energies' moved an energy of adsorption by up to 0.02 eV (1.2%), a wider cell (where the site was the same) by 0.01 eV (0.7%), and more held layers by 0.02 eV (0.9%), where the percentages are of those energies' mean size. r²SCAN+rVV10 makes the clean slab a stronger magnet than rev-vdW-DF2 does (1.80 μB an atom against 1.67), and can stand apart on it: counted from CH₄ and H₂, it puts a C atom 0.67 eV higher, against at most 0.13 on the pure metals without spin.", "method": "Plane-wave PAW DFT. rev-vdW-DF2 made the structures and vibrations, from starts that learned potentials proposed, and r²SCAN+rVV10, optB88-vdW and RPBE are single points on those structures. optB88-vdW is close kin to rev-vdW-DF2, so their agreement shows little, and RPBE has no dispersion, so it binds large fragments too weakly. A star marks what is adsorbed. Each fragment is alone in its cell on a clean face, where a film that grows is crowded and rough. Energies are electronic, with no zero-point energy unless they say so. The slab is Co64, with its lowest 32 atoms held, in a cell of 0.85 nm² by 22.5 Å, with a dipole correction. Its k-mesh is 2×2 shifted for structures and 3×3 shifted for energies, which are extrapolated from a Gaussian smearing of 0.2 eV. Each energy had a search for lower electronic states. rev-vdW-DF2's also tested for a magnet, and the other methods have spin only where it found one. Free molecules and solids were relaxed in rev-vdW-DF2 too, in cells and meshes of their own, and each method has one cutoff for them and the slab. Atoms count as bonded within 1.22 times the sum of their covalent radii plus 0.1 Å, and hollows of different stacking aren't told apart. Wavenumbers are with the slab held still, so by the reduced mass the stretch of a bond to one of its atoms is too low, by up to about half where that atom is much the lighter.", "search": "The learned potential PET-MAD relaxed 112 starts, which were made by docking it at random sites. It then tried 64 changes to the lowest. Another learned potential relaxed 144 more starts. DFT relaxed 4 of the proposed structures.", "known_errors": ["Against 9 binding energies of H, O and small molecules on Ru, Rh and Ir, derived from measurements, the mean absolute error was 0.33 eV (29% of the mean size) in rev-vdW-DF2, 0.49 (43%) in r²SCAN+rVV10, 0.33 (29%) in optB88-vdW and 0.29 (25%) in RPBE. In rev-vdW-DF2, all of them were too strong. RPBE's error is mostly that of NH₃ and two alkanes, which it binds too weakly or not at all. In rev-vdW-DF2, 7 differences between them of over 0.2 eV (0.61 on average) were 25% off, and 100% had the right sign. So rev-vdW-DF2 missed our pass mark (0.2 eV and 25%, with differences under 50% off and 85% right in sign). Trends between faces are barely tested. No measured case had a halogen, a precursor or a large ligand, or was on Mo or a compound.", "A random 75 early fragments were searched again, about three times as hard and from another seed. In rev-vdW-DF2 that found a state over 0.1 eV lower (3% of a mean formation energy) in 6 of them, by at most 0.8 eV. The larger ones among them had had about 50 to 65 starts on PET-MAD, where later ones have 112."], "adsorption_energy_eV": {"reaction": "N(CH3)3(g) → N(CH3)3*", "rev-vdW-DF2": -1.01, "r²SCAN+rVV10": -1.21, "optB88-vdW": -1.09, "RPBE": 0.08, "range": "1.29 eV, 152% of their mean size (0.20 eV without RPBE)", "signs": "differ, but only by RPBE's"}, "formation_energy_eV": {"reaction": "3 CH4(g) + NH3(g) → N(CH3)3* + 3 H2(g)", "rev-vdW-DF2": 1.61, "r²SCAN+rVV10": 1.75, "optB88-vdW": 1.52, "RPBE": 3.24, "range": "1.72 eV, 85% of their mean size (0.23 eV without RPBE)", "signs": "agree"}, "desorption": {"about": "Whole, by detailed balance with an ideal gas, assuming that every collision sticks with no barrier, on 15 sites a nm². It may react sooner. The adsorbate's atoms vibrate harmonically on a rigid slab, with imaginary modes and those under 50 cm⁻¹ raised to that, which understates the entropy of what is loosely bound.", "°C": [200, 300, 400], "rev-vdW-DF2_zero_point_change_on_adsorbing_eV": 0.05, "free_energy_of_adsorption_at_10_Pa_eV": {"rev-vdW-DF2": [0.26, 0.51, 0.76], "r²SCAN+rVV10": [0.07, 0.32, 0.57], "optB88-vdW": [0.18, 0.43, 0.68]}, "log10_rate_constant_per_s": {"rev-vdW-DF2": [6.8, 8.5, 9.6], "r²SCAN+rVV10": [4.7, 6.8, 8.2], "optB88-vdW": [6.0, 7.8, 9.1], "range": [2.1, 1.7, 1.4]}, "unbound_at_this_structure_or_too_weakly_bound_for_a_rate_in": ["RPBE"]}, "in_rev-vdW-DF2": {"bonded": "N to 1 Co", "bonds_to_the_slab_Å": {"N5–Co(s)": [2.21]}, "own_bonds_Å": {"C1–N5": 1.48, "N5–C6": 1.48, "N5–C10": 1.48}, "bader_charge_e": 0.04, "bader_charges_e": {"C1": 0.29, "N5": -0.94, "C6": 0.29, "C10": 0.29}, "work_function_eV": {"clean": 5.21, "with_it": 3.95}, "d_band_centre_of_the_bonded_atoms_when_clean_eV": -1.39, "moment_of_the_cell_μB": {"clean": 106.89, "with_it": 106.64}, "largest_move_of_a_slab_atom_Å": 0.2, "wavenumbers_cm-1": "53 67 73 146 202 203 296 341 342 419 419 471 806 978 979 1020 1075 1076 1180 1218 1218 1377 1378 1407 1407 1414 1417 1438 1441 1441 2871 2871 2879 2958 2959 2962 2994 2995 2995", "structure_Å": "C1 0.00 0.00 2.93; H2 0.91 0.51 2.58; H3 0.02 -1.04 2.58; H4 -0.01 0.01 4.04; N5 -1.20 0.69 2.41; C6 -1.20 2.07 2.93; H7 -2.10 2.60 2.58; H8 -1.21 2.06 4.04; H9 -0.31 2.61 2.58; C10 -2.40 -0.01 2.93; H11 -2.38 0.00 4.04; H12 -3.31 0.50 2.58; H13 -2.41 -1.05 2.58; Co(s) -1.20 0.69 0.20"}, "run_times": ["a search for a fragment's poses with the learned potential PET-MAD (77 atoms): 737 s on 16 vCPUs (Intel Xeon).", "relaxations with a learned potential, and not DFT (77 atoms): 19 s on one shared H100.", "rev-vdW-DF2 relaxation of a slab, 5 runs (64 to 77 atoms): 82 to 514 s each on 16 vCPUs (AMD EPYC, Intel Xeon).", "rev-vdW-DF2 single point on a slab, with a search for lower electronic states, 3 runs (64 to 77 atoms): 121 to 294 s each on 16 vCPUs (AMD EPYC, Intel Xeon).", "r²SCAN+rVV10 single point on a slab, with a search for lower electronic states, 2 runs (64 to 77 atoms): 241 to 932 s each on 16 vCPUs (AMD EPYC, Intel Xeon).", "optB88-vdW single point on a slab, with a search for lower electronic states, 2 runs (64 to 77 atoms): 277 to 539 s each on 16 vCPUs (Intel Xeon).", "RPBE single point on a slab, with a search for lower electronic states, 2 runs (64 to 77 atoms): 124 to 227 s each on 16 vCPUs (AMD EPYC, Intel Xeon).", "rev-vdW-DF2 force constants of an adsorbate by finite differences in the DFT code, 3 runs (77 atoms): 356 to 1,296 s each on 16 vCPUs (AMD EPYC, Intel Xeon)."]}